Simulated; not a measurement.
{"fragment": "Ir(CH3NC(CH3)NCH2)(CO)2", "formula": "IrC6H8N2O2", "covered_by": "CN*, 10 in the cell, or 6.2 a nm²", "face": "Ir(111)", "about": "Part of a network of reactions for the thermal atomic layer deposition of Ir on itself. The slab was cut from the crystal at rev-vdW-DF2's lattice (a = 3.859 Å), and is 11.1 Å thick, with its lowest 67% of atoms held. In rev-vdW-DF2's tests of this slab with Cl, CO and an adatom, a finer k-mesh than the energies' moved an energy of adsorption by up to 0.02 eV (1.0%), a wider cell (where the site was the same) by 0.05 eV (2.3%), and more held layers by 0.06 eV (2.9%), where the percentages are of those energies' mean size.", "method": "Plane-wave PAW DFT in our DFT code. rev-vdW-DF2 made the structures and vibrations, from starts that learned potentials proposed, and r²SCAN+rVV10, optB88-vdW and RPBE are single points on those structures. optB88-vdW is close kin to rev-vdW-DF2, so their agreement shows little. RPBE has no dispersion, so it binds large fragments too weakly, to the slab and to each other. A star marks what is adsorbed. Energies are electronic, with no zero-point energy unless they say so. PET-MAD ran with D3 dispersion. The slab is Ir150, with its lowest 100 atoms held, in a cell of 1.61 nm² by 30 Å, with a dipole correction. Its k-mesh is 2×2 shifted for structures and 3×3 shifted for energies, which are extrapolated from a Gaussian smearing of 0.2 eV. Each energy had a search for lower electronic states. rev-vdW-DF2's also tested for a magnet, and the other methods have spin only where it found one. In a bond or a structure the slab's atoms are marked (s) and the layer's (l), and z is from the slab's highest atom under the layer alone. Atoms count as bonded within 1.22 times the sum of their covalent radii plus 0.1 Å, and hollows of different stacking aren't told apart. Wavenumbers are with the slab held still, so by the reduced mass the stretch of a bond to one of its atoms is too low, by up to about half where that atom is much the lighter. The layer is held still too, so the stretch of a heavy atom's bond to one of its light atoms can be several times too low. The layer's copies are spectators, and whatever the equation names is added to them. Every structure has that same count, which stay whole on the slab but are arranged anew, and its energy is taken against the layer alone, as its own search arranged it, which needn't be the lowest way. What is added can squeeze the spectators into the rest of a small cell, which can cost more than on a wide face at this coverage. Only a metal atom that is added, bare or in a complex, may bond to spectators, and not if one of its ligands is their like. Any other bond to one counts as another species, and so as another step. Whether such a layer would form, or last at a process's temperature, isn't tested here.", "the_layer_alone_in_rev-vdW-DF2": {"copies_by_their_bonds": {"C to 2 Ir; N to 1 Ir": 10}}, "known_errors": ["Against 9 binding energies of H, O and small molecules on Ru, Rh and Ir, derived from measurements, the mean absolute error was 0.33 eV (29% of the mean size) in rev-vdW-DF2, 0.49 (43%) in r²SCAN+rVV10, 0.33 (29%) in optB88-vdW and 0.29 (25%) in RPBE. In rev-vdW-DF2, all of them were too strong. RPBE's error is mostly that of NH₃ and two alkanes, which it binds too weakly or not at all. In rev-vdW-DF2, 7 differences between them of over 0.2 eV (0.61 on average) were 25% off, and 100% had the right sign. So rev-vdW-DF2 missed our pass mark (0.2 eV and 25%, with differences under 50% off and 85% right in sign). Trends between faces are barely tested. No measured case had a halogen, a precursor or a large ligand, or was on Mo or a compound.", "In all 26 whole reactions that were checked against tabulated enthalpies (of metal halides, carbonyls and RuO₄), all four methods put the way from the gaseous precursor to the film too far uphill, by a mean 1.6 to 1.9 eV a molecule (47% to 57% of the mean size). Their spread doesn't show this error, and how it's shared among the steps is unknown.", "That check is of clean faces. Among spectators only two values were checked, water's binding among O on Ru and CO's barrier to burning among O on Rh (with 0.44 of a layer, against the measured 0.5), and the mean absolute error was 0.18 eV (20% of the mean size) in rev-vdW-DF2, 0.33 (37%) in r²SCAN+rVV10, 0.18 (21%) in optB88-vdW and 0.27 (30%) in RPBE. These are too few for a pass.", "A lower arrangement may exist. A fragment that is no step's reactant has seldom had such a start.", "Of 161 random states and tops on covered faces, a search twice as long from another seed found one lower by over 0.1 eV for 29 (18%), by 1.12 eV at most, and only a higher one for 25. It found one for 1 of the 2 that had none.", "In 14 random cases with no spin in the narrower cells, VASP's r²SCAN+rVV10 gave the saddles' heights over their two ends within 0.008 eV of this program's on average (1.0% of their mean size), and 0.04 eV at worst."], "search": "The learned potential PET-MAD relaxed 73 starts, and then 32 changes to the lowest. Some were set aside, as it bonded to a spectator (9 starts); it broke up (1 start). Another learned potential relaxed the lowest again. DFT relaxed 4 of the proposed structures.", "reaction": "Ir(solid) + 6 CH4(g) + 2 NH3(g) + 2 H2O(g) → Ir(CH3NC(CH3)NCH2)(CO)2* + 13 H2(g)", "its_energy_eV": {"covered": {"rev-vdW-DF2": 6.56, "r²SCAN+rVV10": 7.64, "optB88-vdW": 5.85, "RPBE": 9.7, "range": "3.85 eV, 52% of their mean size (1.79 eV without RPBE)", "signs": "agree"}, "clean": {"rev-vdW-DF2": 5.85, "r²SCAN+rVV10": 6.51, "optB88-vdW": 5.64, "RPBE": 9.0}}, "rise_from_the_clean_face_eV": {"rev-vdW-DF2": 0.71, "r²SCAN+rVV10": 1.13, "optB88-vdW": 0.21, "RPBE": 0.7, "range": "0.92 eV, 134% of their mean size (0.92 eV without RPBE)", "signs": "agree"}, "in_rev-vdW-DF2": {"bonded": "Ir to 1 Ir; C to 1 Ir; N to 1 Ir (×2); Ir to a spectator's N", "bonded_on_the_clean_face": "Ir to 3 Ir; C to 1 Ir (×2); N to 2 Ir; N to 1 Ir", "bonds_to_the_slab_Å": {"Ir1–Ir(s)": [2.94], "C2–Ir(s)": [2.19], "N5–Ir(s)": [2.06], "N11–Ir(s)": [2.09]}, "own_bonds_Å": {"Ir1–N5": 2.27, "C2–N5": 1.5, "N5–C6": 1.41, "C6–C7": 1.5, "C6–N11": 1.31, "N11–C12": 1.47, "Ir1–C16": 1.86, "C16–O17": 1.15, "Ir1–C18": 1.87, "C18–O19": 1.14}, "bader_charge_e": 0.61, "bader_charges_e": {"Ir1": 0.74, "C2": 0.14, "N5": -0.99, "C6": 0.93, "C7": 0.01, "N11": -1.06, "C12": 0.31, "C16": 1.02, "O17": -1.04, "C18": 1.06, "O19": -1.03}, "work_function_eV": {"the_layer_alone": 7.04, "with_it": 6.56}, "wavenumbers_cm-1": "63 70 87 109 116 121 130 148 163 187 220 242 257 267 317 346 385 408 439 475 477 490 498 533 542 586 597 658 712 808 884 988 1000 1055 1069 1104 1133 1147 1246 1345 1380 1385 1405 1412 1428 1435 1512 2045 2095 2939 2946 2974 3000 3017 3057 3061 3070", "to_the_nearest_spectators_Å": ["Ir1–N(l) 2.11", "H3–N(l) 2.36", "H15–N(l) 2.52"], "structure_Å": "Ir1 0.00 0.00 2.72; C2 2.58 -2.03 2.06; H3 1.83 -2.72 2.46; H4 3.50 -2.07 2.65; N5 2.05 -0.63 1.97; C6 2.76 0.36 2.69; C7 3.00 0.09 4.15; H8 2.60 -0.89 4.44; H9 4.09 0.09 4.34; H10 2.54 0.87 4.77; N11 3.13 1.48 2.12; C12 3.71 2.49 3.02; H13 4.62 2.10 3.50; H14 2.97 2.79 3.78; H15 3.97 3.38 2.44; C16 -0.08 -1.64 3.60; O17 -0.08 -2.54 4.31; C18 -1.52 0.50 3.68; O19 -2.33 0.81 4.43; Ir(s) -0.89 -0.57 -0.03; Ir(s) 3.12 -2.82 0.09; Ir(s) 1.83 -0.54 -0.08; Ir(s) 3.19 1.79 0.05; N(l) 0.08 2.01 2.10; N(l) 1.64 -4.98 3.13; N(l) 1.94 4.87 2.28"}, "notes": ["Ir(CH3NC(CH3)NCH2)(CO)2* is bound differently on the clean face (Ir to 3 Ir; C to 1 Ir (×2); N to 2 Ir; N to 1 Ir), so the two faces' values are of unlike states."], "run_times": ["a search for a fragment's layers with the learned potential PET-MAD (208 atoms): 9,002 s on 16 vCPUs (Intel Xeon).", "anneals by molecular dynamics, and relaxations with a learned potential, and not DFT (170 atoms): 122 s on one shared H100.", "relaxations with a learned potential, and not DFT, 2 runs (170 to 189 atoms): 2 to 3 s each on one shared H100.", "rev-vdW-DF2 relaxation of a slab in our DFT code, 9 runs (170 to 189 atoms): 322 to 1,603 s each on 16 vCPUs (AMD EPYC, Intel Xeon).", "a run of our DFT code that needed more memory, 3 runs (170 to 189 atoms): 252 to 349 s each on 16 vCPUs (AMD EPYC, Intel Xeon).", "rev-vdW-DF2 single point on a slab in our DFT code, with a search for lower electronic states, 3 runs (170 to 189 atoms): 1,017 to 2,747 s each on 32 vCPUs (AMD EPYC, Intel Xeon).", "a search for a fragment's poses with the learned potential PET-MAD (169 atoms): 1,546 s on 16 vCPUs (AMD EPYC).", "a search for a fragment's poses among spectators with the learned potential PET-MAD (189 atoms): 1,967 s on 16 vCPUs (Intel Xeon).", "r²SCAN+rVV10 single point on a slab in our DFT code, with a search for lower electronic states, 2 runs (170 to 189 atoms): 858 to 1,149 s each on 16 vCPUs (AMD EPYC, Intel Xeon).", "optB88-vdW single point on a slab in our DFT code, with a search for lower electronic states, 2 runs (170 to 189 atoms): 397 to 1,027 s each on 16 vCPUs (Intel Xeon).", "RPBE single point on a slab in our DFT code, with a search for lower electronic states, 2 runs (170 to 189 atoms): 267 to 309 s each on 16 vCPUs (AMD EPYC, Intel Xeon).", "rev-vdW-DF2 single point on a slab in our DFT code, with a search for lower electronic states (170 atoms): 104 s on 16 vCPUs (Intel Xeon).", "rev-vdW-DF2 force constants of an adsorbate by finite differences in our DFT code, 4 runs (189 atoms): 1,688 to 5,735 s each on 16 vCPUs (AMD EPYC, Intel Xeon)."]}